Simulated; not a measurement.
{"property": "adsorption energy", "adsorbate": "TiCl4", "adsorbate_name": "titanium tetrachloride", "adsorbate_formula": "Cl4Ti", "surface": "bare Ru(0001)", "series": ["Adsorption of compounds of Ti on bare Ru(0001), changing the ligands", "Adsorption of the compounds MCl4 on bare Ru(0001), changing the central atom M", "Adsorption of TiCl4 on the close-packed faces of bare metals, changing the metal", "Adsorption of TiCl4 on the metals, nitrides and oxides that meet in selective deposition, changing the surface", "Adsorption of TiCl4 on Ru(0001), changing how the surface is ended"], "definition": "The energy of the slab with one adsorbate, less those of the relaxed clean slab and the free adsorbate, so that a negative one means binding. It has no zero-point, thermal or spin–orbit term.", "method": "Plane-wave PAW DFT, with a dipole correction and Gaussian smearing of 0.2 eV, extrapolated to none. r²SCAN+rVV10 relaxed the slabs at a cutoff of 570 eV with a shifted 2×2 mesh, and their energies are single points with a shifted 3×3 mesh. rev-vdW-DF2 and vdW-DF2 each relaxed the lowest structure and its references again, with no search of its own (so a looser form may be lower in it) and with the slab scaled to its own lattice, at 510 eV (570 for vdW-DF2). The free adsorbate is in a box, at Γ with 0.01 eV of smearing. The DFT code's cutoffs are the middle of a smooth edge, and its single points have its search for lower electronic states. The slab's runs have no spin, and that with the adsorbate was tested for a magnetic state.", "slab": "The slab was cut from the bulk crystal, with 4 atomic layers. The lowest 2 are held at the bulk's places. Its cell has 64 Ru, and one adsorbate on one side, which is 0.99 per nm².", "search": "The learned potential PET-MAD with D3 and another learned potential proposed poses from 208 starts and 72 further moves. DFT took a few steps in 10 trials, and went on to relax 5. The search was for the whole molecule, and didn't look for its reactions, whose products may lie much lower. Starts were put in contact, so a barrier may lie between the gas and a structure here.", "known_errors": "Against 16 measured energies of NH₃ and small organic molecules on Cu, Ag, Au and Pt, r²SCAN+rVV10 failed our check. It missed them by 0.22 eV on average (31% of their mean), always binding too strongly, and changes between like cases by 0.22 eV (42%). The other methods' errors in the energies were 11% in rev-vdW-DF2, 34% in vdW-DF2 and 55% in RPBE (4 cases). None of those adsorbates had Cl or Ti. Against the RPA on its own structures, on Cu, Ru, Mo and TiN, r²SCAN+rVV10 bound molecules more strongly by 0.42 eV on average (44%, in 38 cases), and atoms and radicals by 0.45 eV (12%, in 17). rev-vdW-DF2 did so by 21% and 13%. In 70 random cases, two searches that were at least as thorough as this one differed by over 0.05 eV in five (by up to 1.2 eV, or about 50%), and in a sixth only one of them found a minimum with the molecule whole. So a lower structure is missed in a few per cent or more. In 25 cases, 1.3 to 2 times the area moved the energy by 0.02 eV on average (1%), and 0.19 at most. On ten metallic faces two more held layers moved CO's and O's energies by 0.06 eV on average (2%), and by 0.13 at most.", "adsorption_energy_eV": {"r²SCAN+rVV10": -3.53, "rev-vdW-DF2": -3.04, "vdW-DF2": -1.78}, "agreement": "The 3 functionals agree on the sign. They span 1.75 eV, or 50% of r²SCAN+rVV10's value.", "log10_of_the_desorption_rate_per_s": {"about": "Only an estimate, which takes the binding energy for the barrier. Its prefactor of 1e16 per second is assumed, and could be off by two or three powers of ten. Each 0.1 eV of error in the energy is about another, and r²SCAN+rVV10 mostly binds too strongly, so the true rate is probably higher, and may lie outside the range. A reaction may come first.", "150 °C": {"r²SCAN+rVV10": -26, "range_over_the_functionals": [-26, -5]}, "300 °C": {"r²SCAN+rVV10": -15, "range_over_the_functionals": [-15, 0]}}, "in_r²SCAN+rVV10": {"geometry": {"about": "A bond here is a distance within 0.4 Å of the sum of two covalent radii, or 0.3 Å with H.", "binding": "Its Ti is bonded to 1 Ru of the surface; 2 of its Cl are each bonded to 1 Ru of the surface; 2 of its Cl are each bonded to 2 Ru of the surface.", "bonds_to_the_surface": {"adsorbate Ti (which had bonds to 4 Cl) to surface Ru": {"ang": [2.19], "bond_index_ICOBI": [1.44]}, "adsorbate Cl (which had bonds to 1 Ti) to surface Ru": {"ang": [2.5, 2.5, 2.57, 2.57, 2.58, 2.58], "bond_index_ICOBI": [0.28, 0.28, 0.22, 0.22, 0.21, 0.21]}}, "height_of_its_lowest_Ti_over_the_outermost_Ru_ang": 2.12, "its_most_changed_bonds_free_and_adsorbed_ang": {"Ti–Cl": [[2.172, 2.471], [2.172, 2.468], [2.172, 2.401], [2.172, 2.399]]}, "largest_move_in_the_slab_but_for_H_ang": {"Ru": 0.06}, "shortest_distance_to_its_periodic_images_ang": 6.06}, "parts_of_the_energy_eV": {"straining_the_slab": 0.21, "straining_the_adsorbate": 3.42, "between_its_periodic_images_without_the_slab": 0.0, "joining_the_two_in_those_shapes": -7.16}, "rVV10's_term_within_the_whole_eV": -0.84, "bader_charges_e": {"net_on_the_adsorbate's_atoms": -0.73, "at_its_closest_bonds_before_and_after": {"adsorbate Ti (which had bonds to 4 Cl)": [2.03, 1.64], "adsorbate Cl (which had bonds to 1 Ti)": [-0.51, -0.6], "surface Ru": [-0.06, -0.31]}}, "dipole_of_the_free_adsorbate_debye": 0.0, "work_function_clean_and_covered_eV": [5.15, 4.85], "d_band_centre_of_the_clean_site_from_the_fermi_level_eV": {"Ru": -1.59}, "vibrations": {"about": "Harmonic and unscaled. The slab is fixed but for atoms bonded to the adsorbate (unless 6.5 or more times as heavy as their partner), so some modes are partly the slab's. The zero-point change is with all of it fixed. The adsorbed list has only modes with over 12% of their kinetic energy on the adsorbate. Modes against the surface are rough, and those under 100 cm⁻¹ aren't listed.", "free_per_cm": [505, 502, 502, 384, 133, 133, 133, 113, 113], "adsorbed_per_cm": [316, 313, 267, 258, 223, 216, 214, 202, 200, 188, 168, 165, 163, 151, 147, 144, 143, 140, 135, 132, 126, 116], "change_of_zero_point_energy_on_adsorption_eV": 0.0}, "other_relaxed_structures": [{"binding": "Its Ti is bonded to 3 Ru of the surface; 2 of its Cl are each bonded to 1 Ru of the surface; 2 of its Cl are each bonded to 2 Ru of the surface.", "closest_bonds": ["adsorbate Ti (which had bonds to 4 Cl) to surface Ru, 2.26 Å", "adsorbate Ti (which had bonds to 4 Cl) to surface Ru, 3.00 Å"], "energy_from_the_same_zero_eV": -3.48}, {"binding": "Its Ti is bonded to 4 Ru of the surface; 2 of its Cl are each bonded to 3 Ru of the surface; 2 of its Cl are each bonded to 1 Ru of the surface.", "closest_bonds": ["adsorbate Ti (which had bonds to 4 Cl) to surface Ru, 2.40 Å", "adsorbate Ti (which had bonds to 4 Cl) to surface Ru, 2.40 Å"], "energy_from_the_same_zero_eV": -3.46}, {"binding": "It is split into Cl3Ti (bonded to the surface's Ru) and Cl (bonded to the surface's Ru). Within the adsorbate 1 Ti–Cl bond opened.", "energy_from_the_same_zero_eV": -3.45}], "structure": {"about": "In Å, from the slab's nearest atom, with z along the outward normal.", "cell_ang": [[10.788, 0.0, 0.0], [-5.394, 9.343, 0.0], [0.0, 0.0, 27.0]], "adsorbate": ["Ti -0.01 -0.11 2.18", "Cl -0.01 2.36 2.29", "Cl -2.37 -0.06 2.60", "Cl 2.35 -0.06 2.60", "Cl 0.00 -2.57 2.27"], "nearest_atoms_of_the_slab": ["Ru 0.00 0.00 0.00", "Ru -2.71 -0.01 0.12", "Ru 2.71 -0.01 0.12", "Ru -1.33 2.37 0.09", "Ru 1.33 2.37 0.09", "Ru -1.35 -2.37 0.07", "Ru 1.34 -2.37 0.07", "Ru 0.00 -4.72 0.05", "Ru 0.00 4.70 0.05", "Ru -4.07 -2.36 0.06", "Ru 4.06 -2.35 0.06", "Ru -4.07 2.33 0.06", "Ru 4.07 2.33 0.06"]}}, "as_the_other_functionals_relaxed_it": {"rev-vdW-DF2": {"lattice_longer_by_percent": 0.5, "bond_from_its_Ti_to_Ru_ang": 2.2}, "vdW-DF2": {"lattice_longer_by_percent": 3.6, "bond_from_its_Ti_to_Ru_ang": 2.25}}, "orbital_levels_from_the_vacuum_eV": {"about": "An empty level within 1.2 eV of the vacuum is left out.", "r²SCAN+rVV10": {"free_adsorbate": {"highest_filled": -8.6, "lowest_empty": -4.53}}}, "runs_below": "They are those on the slab with its adsorbate, and any that ran out of memory. The references' had like inputs, and are left out with their warnings. The first steps were stopped after six on purpose, which the DFT code can call a failure.", "run_times": ["relaxations with a learned potential, and not DFT, 2 runs (69 atoms): 1 to 25 s each on one shared H100.", "anneals by molecular dynamics, and relaxations with a learned potential, and not DFT (69 atoms): 33 s on one shared H100.", "search for poses with the learned potential PET-MAD-S 1.6.0 and D3 (69 atoms): 514 s on 16 vCPUs (Intel Xeon).", "r²SCAN+rVV10 first steps from several poses in the DFT code, 3 runs (69 atoms): 241 to 509 s each on 8 vCPUs (AMD EPYC).", "r²SCAN+rVV10 relaxation (69 atoms): 95 s on 8 vCPUs (AMD EPYC).", "r²SCAN+rVV10 forces at displaced structures, for vibrations, in the DFT code (69 atoms): 3,716 s on 8 vCPUs (AMD EPYC).", "r²SCAN+rVV10 single point (69 atoms): 833 s on 16 vCPUs (AMD EPYC).", "r²SCAN+rVV10 single point, 3 runs (69 atoms): 267 to 287 s each on 8 vCPUs (AMD EPYC).", "rev-vdW-DF2 relaxation (69 atoms): 90 s on 8 vCPUs (AMD EPYC).", "rev-vdW-DF2 single point (69 atoms): 70 s on 8 vCPUs (AMD EPYC).", "vdW-DF2 relaxation (69 atoms): 144 s on 8 vCPUs (AMD EPYC).", "vdW-DF2 single point (69 atoms): 97 s on 8 vCPUs (AMD EPYC)."]}